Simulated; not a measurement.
{"formula": "Ni2PtSi2", "space_group": "P4/mbm", "property": "orbital make-up of the electronic states", "method": {"name": "r²SCAN, with Löwdin's projections of the states", "program": "our DFT code", "known_error": "In our tests on 61 crystals, our DFT code and VASP agreed within 0.05 eV on a centre and 1 point on a share nine times in ten, but another choice of orbitals often changes a share by 10 to 60% of itself, and typically moves a centre by 0.1 eV, or by 0.3 for an early metal's d and 0.7 for a metal's p."}, "notes": ["Our DFT code projects the states on free atoms' orbitals, made orthogonal by Löwdin's method, and our own script averages over energy, so counts and shares are approximate.", "A shell's centre is the mean energy of the middle 80% of its filled states, over all its element's atoms, and its marks are the means around their 10% and 90% points. Its count includes its share of the bonds, so a formally empty shell has one too.", "Energies are from the Fermi level, and states are counted down to −12 eV, or −17 for Si 3p. A shell may have gaps between its marks, so its centre is a mean and needn't be a level. Weight in a distant band can pull a mark far out, and the centre too.", "Densities of states are of both spins, and are converged to about 5%, except beside narrow peaks and in dips. Those at the Fermi level are averaged over about 0.1 eV, so beside a steep edge they take in its tail.", "The rest of the states lies in shells that aren't named, such as most elements' outer s, or in no orbital, as between the atoms. Most metals' empty p shells aren't projected on, so their neighbours' counts and shares take in part of that weight.", "These states are calculated without spin–orbit coupling, which would split Pt 5d."], "structure": {"cell": {"a": 6.461, "c": 2.895}, "sites": [["Ni", "4g", 0.14, 0.64, 0], ["Pt", "2b", 0, 0, 0.5], ["Si", "4h", 0.3536, 0.8536, 0.5]], "relaxed_in": "r²SCAN", "starting_structure": "a calculated one from the Alexandria database"}, "values": {"filled_shells": {"Ni 3d": {"electrons_per_atom": 8.9, "centre_eV": -2.93, "lower_mark_eV": -5.2, "upper_mark_eV": -1.6}, "Pt 5d": {"electrons_per_atom": 9.0, "centre_eV": -4.46, "lower_mark_eV": -6.9, "upper_mark_eV": -1.9}, "Si 3p": {"electrons_per_atom": 3.0, "centre_eV": -5.68, "lower_mark_eV": -9.6, "upper_mark_eV": -1.8}}, "states_at_the_fermi_level_per_eV_per_atom": 0.13, "mean_states_per_eV_per_atom_in_ranges_from_the_fermi_level": {"−1.5 to 0 eV": 0.33, "−0.3 to 0 eV": 0.13, "0 to 0.3 eV": 0.16, "0 to 1.5 eV": 0.35}, "shares_at_the_fermi_level_percent": {"Ni 3d": 41, "Si 3p": 32, "Pt 5d": 15, "the rest": 12}, "states_at_the_fermi_level_per_eV_per_atom_of_its_element": {"Ni 3d": 0.14, "Pt 5d": 0.1, "Si 3p": 0.11}}, "ground_state": {"method": "r²SCAN", "program": "our DFT code", "energy_above_hull_meV_per_atom": 98, "magnetic_order": "none"}, "notes_on_the_results": {"notes": ["Within 1.5 eV of the Fermi level the density of states, per eV and atom and averaged over about 0.1 eV, is highest (0.86) at the lower end of that range. Within 1.5 eV of the Fermi level it is lowest (0.12) at −0.05 eV."]}, "run_times": {"this_property": ["Our DFT code, r²SCAN single point with density of states (10 atoms, 432 k-points, 2,300-point k-mesh for the density of states): 24 s on 16 vCPUs (Intel Xeon)."]}}